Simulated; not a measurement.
{"material": "amorphous Ge₃₇In₂₀Se₄₃", "nominal_atomic_percent": {"Ge": 37.0, "In": 20.0, "Se": 43.0}, "how_its_cells_were_made": "A learned potential (a NEP) cooled 6 melts of about 100 atoms (starting temperature 1200 K) at 0.7 K/ps, under 0.3 GPa, and another, PET-MAD, annealed them. VASP, in r²SCAN+rVV10 without spin, then relaxed each glass's atoms and volume at 0 K. The melts were cooled under a load, which was chosen to bring six trial glasses near their measured densities. So fast a quench leaves more disorder than a real glass has, and the composition may really crystallise or unmix.", "cells": 6, "density": {"method": "The volume that VASP's r²SCAN+rVV10 gave after the learned potential's quench.", "known_error": "It was about 4% under the measured density in 32 chalcogenide glasses and films.", "g_per_cm3": 5.3}, "thermal_conductivity": {"method": "Calculated by the harmonic theory of Allen and Feldman, in r²SCAN+rVV10 without spin, by our plane-wave PAW DFT code. That relaxed each cell's atoms again at its volume, to 0.003 eV/Å, and found its force constants by perturbation theory, at 300 eV and Γ. They were interpolated to 4×4×4 wavevectors, with the long-ranged forces of the Born charges. Those forces are left out in cells 2, 3 and 5, where the filled and empty levels at that k-point, which may be a defect's, lie within 0.5 eV, and the levels there are smeared by 0.05 eV. A mode's diffusivity sums its couplings to the others by the heat flux, and we gave that sum's delta function a Gaussian's standard deviation of 0.38 to 0.42 meV, which is four spacings of the lower half of the modes. The modes have Bose–Einstein statistics, and the structure is frozen at every temperature. Anharmonicity, the long free paths of sound waves, any electrons' heat and a film's interfaces are left out.", "known_error": "It usually reads low, and it failed its check on changes. For about 35 chalcogenide glasses and films at room temperature, it gave a median of about 0.75 of the measured value, and 0.6 to 1.15 for eight in ten. Most bulk selenides read about 0.7, as did Ge₂Sb₂Te₅, the best-measured film, while one laboratory's films and two Te-rich glasses mostly read high. It followed the changes among bulk Ge–Ga–Se glasses, but among like tellurides it did worse than assuming none. Other temperatures are unchecked, and many such glasses soften or crystallise below 600 K.", "numerical_tests": "In tests on about ten chalcogenide cells, another k-point moved the value at 300 K by up to 4%, and the recommended 500 eV by about 1% at most. Leaving out the Born charges' forces lowered it by 2 to 6%. VASP's force constants, with our own sum, gave 7% more in one cell. Twice the atoms moved GeSe₂'s by −1 ± 3%.", "at_300_k_w_per_m_k": 0.225, "its_standard_error_over_the_cells": 0.003, "by_cell_at_300_k_w_per_m_k": {"1": 0.22, "2": 0.223, "3": 0.217, "4": 0.226, "5": 0.223, "6": 0.238}, "thermal_diffusivity_at_300_k_mm2_per_s": 0.149, "by_temperature_w_per_m_k": {"100 K": 0.198, "150 K": 0.213, "200 K": 0.22, "250 K": 0.223, "300 K": 0.225, "400 K": 0.226, "500 K": 0.227, "600 K": 0.228}, "notes_on_the_results": {"cautions": ["Cell 3: Its response to a field was very uneven, or off by over 10% by the program's estimate, so it was run again without the field.", "Cell 6: It had an imaginary mode of 12.2 cm⁻¹ at Γ, and was pushed along that and relaxed again."]}}, "minimum_thermal_conductivity": {"method": "Cahill and Pohl's formula, for comparison, with the speeds of sound from Voigt's averages of VASP's r²SCAN+rVV10 elastic constants. For those a learned potential proposed how the ions follow a strain.", "known_error": "It reads high. For about 35 chalcogenides, the value at 300 K was a median 1.3 times the measured one, and 1.1 to 2.1 for eight in ten. Such cells' Young's moduli average about 14% under the measured ones, so the speeds are probably a little low.", "longitudinal_and_transverse_speeds_km_per_s": [3.13, 1.69], "at_300_k_w_per_m_k": 0.4, "at_high_temperature_w_per_m_k": 0.41}, "thermodynamics": {"method": "Our harmonic sums over the same r²SCAN+rVV10 modes of our DFT code, at constant volume.", "known_error": "They weren't checked against measurements. They leave out anharmonicity, expansion, the glass transition and the configurational entropy.", "heat_capacity_j_per_g_k": {"100 K": 0.215, "150 K": 0.253, "200 K": 0.27, "250 K": 0.28, "300 K": 0.285, "400 K": 0.29, "500 K": 0.293, "600 K": 0.294}, "vibrational_entropy_at_300_k_j_per_k_and_mole_of_atoms": 41.4, "zero_point_energy_mev_per_atom": 25.0}, "vibrations": {"method": "Our sums over the same harmonic r²SCAN+rVV10 modes and Allen–Feldman diffusivities of our DFT code, with the cells pooled. A participation ratio is 1 where all atoms share a mode's energy equally.", "known_error": "They weren't checked against measurements. In four cells of various glasses, VASP's wavenumbers agreed within about 5 cm⁻¹ (root mean square). So small a cell describes the lowest band poorly, and overstates a localised mode's participation ratio.", "columns": ["per cent of the modes", "their mean diffusivity in mm²/s", "per cent of the conductivity at 300 K", "their mean participation ratio at Γ", "per cent of the infrared intensity at Γ, by the Born charges of cells 1, 4 and 6"], "by_wavenumber_per_cm": {"0 to 20": [1.2, 0.699, 5.9, 0.12, 0.3], "20 to 40": [7.1, 0.323, 16.2, 0.31, 1.6], "40 to 60": [11.5, 0.257, 20.6, 0.42, 3.4], "60 to 80": [11.9, 0.219, 18.1, 0.49, 5.4], "80 to 100": [10.2, 0.174, 12.2, 0.46, 6.4], "100 to 120": [7.7, 0.127, 6.8, 0.37, 7.3], "120 to 140": [6.1, 0.113, 4.7, 0.31, 7.5], "140 to 160": [6.4, 0.101, 4.4, 0.28, 10.1], "160 to 180": [7.0, 0.081, 3.7, 0.28, 14.3], "180 to 200": [6.7, 0.067, 2.9, 0.26, 12.5], "200 to 220": [6.7, 0.05, 2.2, 0.22, 12.6], "220 to 240": [6.0, 0.032, 1.2, 0.16, 5.7], "240 to 260": [5.6, 0.02, 0.7, 0.12, 6.5], "260 to 280": [4.3, 0.013, 0.3, 0.09, 4.6], "280 to 300": [1.6, 0.005, 0.0, 0.04, 1.9], "300 to 320": [0.1, 0.0, 0.0, 0.03, 0.0]}}, "dielectric_response": {"method": "Perturbation theory in r²SCAN+rVV10 by our DFT code, on one shifted k-point, with the ions' part from the harmonic modes at Γ. One soft mode can dominate that part in a cell, so these are medians over cells 1, 4 and 6.", "known_error": "These weren't checked against measurements, and defect levels in a quenched cell's gap can inflate them. In 99 chalcogenide cells the electronic constant was a median 6% above that of a method in VASP, and the static one 9%. In cells 1, 4 and 6, the program warned that the k-points may be too few for this response.", "electronic_dielectric_constant": 16.4, "static_dielectric_constant": 29.7, "mean_born_charges_e": {"Ge": 1.21, "In": 3.01, "Se": -2.46}}, "run_times": ["r²SCAN+rVV10 relaxation, perturbation theory with a field and Allen–Feldman sums in our DFT code, 4 runs (100 atoms): 971 to 1,858 s each on 16 vCPUs (AMD EPYC).", "r²SCAN+rVV10 relaxation, perturbation theory and Allen–Feldman sums in our DFT code, 3 runs (100 atoms): 810 to 897 s each on 16 vCPUs (AMD EPYC)."]}